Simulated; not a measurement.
{"formula": "Bi2Te3", "space_group": "R-3m", "property": "sound speeds, the Debye temperature, and rough estimates of the thermal conductivity", "method": {"name": "Christoffel's equation for sound, starting from the crystal as relaxed in r²SCAN+rVV10", "program": "dft", "run_in": "r²SCAN+rVV10", "by_quantity": ["Debye temperature, longitudinal speed of sound, transverse speed of sound: r²SCAN+rVV10, from the elastic constants"], "in_general": "The elastic constants, from strained cells in the ground state's own method, give the speeds and the Debye temperature. Cahill's model gives the conductivity of a glass, and Slack's formula a rough one for the crystal, with no scattering calculated and the anharmonicity guessed from Poisson's ratio. In our test on 51 measured crystals, with r²SCAN's elastic constants, Slack's was typically off by a factor of 2.6, either way. The ground state's own program gives the stresses. Our own scripts fit the elastic constants to them, and apply the published formulas."}, "structure": {"cell": {"a": 4.393, "c": 31.47}, "sites": [["Bi", "6c", 0, 0, 0.3982], ["Te", "3a", 0, 0, 0], ["Te", "6c", 0, 0, 0.2141]], "relaxed_in": "r²SCAN+rVV10", "starting_structure": "a measured one from the Crystallography Open Database"}, "values": {"longitudinal_sound_speed_of_a_polycrystal_in_km/s": 2.66, "shear_sound_speed_of_a_polycrystal_in_km/s": 1.55, "Debye_mean_of_the_sound_speeds_in_km/s": 1.66, "highest_sound_speed_in_any_direction_in_km/s": 3.22, "lowest_sound_speed_in_any_direction_in_km/s": 1.25, "acoustic_impedance_of_a_polycrystal_in_MRayl": 20.2, "Debye_temperature_from_the_elastic_constants_in_K": 151, "least_lattice_thermal_conductivity_at_300_K_by_Cahill's_model_in_W/(m_K)": 0.29, "lattice_thermal_conductivity_at_300_K_by_Slack's_formula_in_W/(m_K)": 3.1}, "notes_on_the_results": {"notes": ["Sound, from the elastic constants by the DFT code's r²SCAN+rVV10: in a polycrystal 2.66 km/s lengthwise and 1.55 in shear, from a bulk modulus of 29.5 GPa, a shear modulus of 18.3 GPa and a density of 7.59 g/cm³. Its acoustic impedance is 20.2 MRayl.", "The three waves' speeds in km/s are 3.04, 2.09 and 1.25 along a; 2.06, 1.60 and 1.60 along c. Over all directions they range from 1.25 to 3.22.", "Debye temperature: 151 K, from a mean speed of 1.66 km/s, which is over the single crystal's directions and weights the slowest waves most.", "Cahill's model gives 0.29 W/(m K) at 300 K for the conductivity that its lattice would have as a glass, which is roughly the least that it could have.", "Slack's formula gives 3.1 W/(m K) at 300 K, for 5 atoms in the primitive cell and a Grüneisen parameter of 1.47, which is only guessed from Poisson's ratio, 0.24. No scattering of phonons was calculated."]}, "run_times": {"this_calculation": ["r²SCAN+rVV10 relaxation in a fixed cell for the elastic constants, 5 runs (5 atoms, 392 k-points): from 12 s (3 steps) to 41 s (4 steps) on 16 vCPUs (Intel Xeon), summing to 2.5 min.", "r²SCAN+rVV10 single point for the elastic constants (5 atoms, 392 k-points): 8 s on 4 vCPUs (Intel Xeon).", "Together these used 41 vCPU-minutes."]}}